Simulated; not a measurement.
{"kind": "the pinning of a ferroelectric domain wall by a point defect", "material": "ZrO₂", "phase": "the polar orthorhombic phase (Pca2₁), with its long axis a, its polar and spacer layers of oxygen stacked along b, and its polar axis c. Its non-polar parent is taken as the cubic fluorite", "condition": "on its own relaxed lattice", "wall": "180° wall on (010), with the tetragonal pattern reversed and the polar layers in register, which is locally Pbca", "domains": "B is A under the operation (a,b,−c) about a cation's site of the cubic fluorite. The tetragonal pattern is the oxygen columns' alternating shift along a.", "route": "As the wall moves, the threefold oxygens pass through the cations' plane, into the next tetrahedron along c. A layer that is half switched shears towards the monoclinic phase, and isn't counted as a form of this wall.", "defect": "La in place of Zr paired with a vacancy of O, with a charge of +1", "site": "at (0, 0, 0) and (0.25, −0.25, −0.25) of the non-polar parent's cell. The oxygen's site has 3 cation neighbours in A and 3 in B", "method": "Plane-wave PAW DFT at 0 K, with no applied field and no zero-point energy, in our DFT code, whose builds are named with the runs below. The main method is r²SCAN+rVV10, on whose forces the structures were relaxed. The periodic cell has 168 sites and two walls, and is 35 Å long. Its vectors are held at the clean cell's, midway through a step. The defect repeats every 7.3 Å along the wall, one to 54 Å², and every energy is for that area. A uniform background balances its charge, with no correction. Its images make a charged sheet, whose field can attract a wall that is more polarisable than a domain. One wall was put at 4 places, 5.1 Å apart. At each, the defect began on its own site, wherever the switching had carried that, and its diffusion wasn't searched. Deep in a domain the defect lies 12.0 Å or more from either wall. Each time DFT relaxed it, the learned potential PET-MAD then relaxed 11 shaken copies, and DFT tried the lowest other forms that it found, and those from the wall's other places, if any. PET-MAD also relaxed up to 21 starts each time with one nearby oxygen moved by about 1 Å. DFT tried up to three low forms from those, and any like forms from the other places, short of a hop, which lowered none of the structures. Switching carries one part of the defect along, and a wall that leaves it behind wasn't calculated. A wall's stated distance leaves out any slide or lean of under a fifth of a step. At its lowest place, the host's moves and any empty site count from a clean cell whose wall lies only about there, which can shift them by 0.1 Å or more. A climbing elastic band joins each place to the next. It began on the clean wall's path, and on another too where PET-MAD found a lower one from other orders of the moving rows. The values in r²SCAN, PBEsol, LDA and HSE06 are single points on the main method's structures, stretched to each one's own lattice, which tend to agree better than separate relaxations would. Our DFT code's energies are on a shifted 2×2×1 k-mesh, at a cutoff of 540 eV (510 in HSE06). Its search for lower electronic states was on for each of those points, which were closed shells, without spin.", "numerical_checks": "For 55 cases in AlN, GaN and ZnO, a cell of 1.5 or 2 times the area, with longer columns, changed 54 bindings by 0.012 eV on average (7% of their mean size, and 0.15 eV at most, though some under 0.04 eV rose by half or more), and one by 0.22 eV, or 46% (GaN's N vacancy with a charge of +3, which took another form in the wider cell). But the barrier through the defect, less the clean wall's, fell in 46 of the 47 that have one, on average by about 100% of its mean size, and in nine enough to change its sign. For three defects in PbTiO₃, at 2.25 times the area, those two changes were 27% and 87%. For six at HfO₂'s Pbca wall, at twice the area, they were 7% and 104%, and for a charged vacancy the second changed sign. At another of HfO₂'s (010) walls three bindings fell by 8 to 38%, most for a charged vacancy that had held the wall partway through a step. So barriers, and such bindings, hold only for the cell that is named. Other walls of fluorites, and the niobates, hadn't been compared so. In 16 cases VASP's bindings on the same structures differed by 4% on average. Three times as many shaken copies changed none of 15 defects in AlN, HfO₂ and PbTiO₃ by over 1 meV, but shakes can miss a lower form altogether. Only fluorites can have had such starts, and the method says if they did. ", "lab_check": "No measured wall energy, barrier or binding energy was found for HfO₂ or ZrO₂, so these values are unchecked. Of the first twelve 180° walls calculated in Hf₀.₅Zr₀.₅O₂, the main method's lowest is the one that is locally Pbca, which is the one that has been imaged (PMC8814215). That is a weak test, since earlier calculations agree. A preprint's line scans find more La at two of HfO₂'s walls than in the domains (arXiv:2603.15041), and our mark, set beforehand, was that La paired with a vacancy binds by over 0.05 eV at more than half of the walls. It does so at four of the six that were calculated, one of them by only 0.07 eV, and the other two give no binding, since the vacancy hops. That too is weak, as it tests only a sign, and our rule for telling a hop was settled after those runs.", "doubts": ["Some of these results are doubtful; see the notes after them."], "frame": "The wall lies in the xy plane, with the domain A above it and B below, and a step moves it upwards, so that B grows. From the non-polar parent, A's cations are shifted against its anions towards +x, and B's towards −x, and at a 90° wall both towards +z as well. A row is a line of atoms along x.", "clean_wall's_barrier_eV": {"r²SCAN+rVV10": 0.656, "r²SCAN": 0.688, "PBEsol": 0.65, "LDA": 0.69, "HSE06": 0.768}, "as_the_wall_passes": {"states": ["defect deep in A, after a hop", "wall 8.2 Å below the pair's middle", "top of band 1", "wall 3.2 Å below the pair's middle", "top of band 2", "wall 1.9 Å above the pair's middle, after a hop", "top of band 3, after a hop", "wall 6.9 Å above the pair's middle, in a changed form", "defect deep in B, in a changed form"], "energies_eV": {"r²SCAN+rVV10": [0.0, 0.546, 1.199, 0.62, 1.874, 0.161, 1.025, 0.183, 0.123], "r²SCAN": [0.0, 0.531, 1.205, 0.582, 1.821, 0.118, 1.045, 0.193, 0.128], "PBEsol": [0.0, 0.521, 1.153, 0.569, 1.763, 0.12, 0.966, 0.169, 0.115], "LDA": [0.0, 0.571, 1.255, 0.649, 1.907, 0.173, 1.028, 0.157, 0.107], "HSE06": [0.0, 0.556, 1.301, 0.601, 1.848, 0.098, 1.123, 0.189, 0.121]}}, "in_r²SCAN+rVV10": {"clean_wall_energy_mJ_per_m2": -23, "single_domain": {"lattice_Å": {"a": 5.271, "b": 5.06, "c": 5.083}, "change_of_polarisation_as_the_wall_passes_by_Berry_phases_µC_per_cm2": 132.8}, "deep_in_A": {"note": "The defect has left its named site here."}, "deep_in_B": {"La in place of Zr": {"distances_to_the_nearest_counter_ions_Å": [2.35, 2.39, 2.4, 2.43, 2.49, 2.49, 2.51, 2.52], "Bader_charge": 2.15}, "a vacancy of O": {"distances_of_the_nearest_counter_ions_from_the_empty_site_Å": [2.11, 2.25, 2.33, 3.33]}, "from_the_first_part_to_the_second_Å": [-3.16, 0.66, -0.87], "furthest_move_of_a_host_atom": "O, by 1.43 Å"}, "at_the_lowest_of_the_wall's_places": {"note": "The defect has left its named site here."}}, "from_the_last_filled_level_to_the_first_empty_one_on_the_k-mesh_deep_in_A_deep_in_B_and_at_the_lowest_place_eV": {"about": "The charged sheet bends the bands across this cell, which can narrow these by 1 eV or more, and in a squat cell its images can widen them. So they're neither the crystal's gap nor a lone defect's level.", "r²SCAN+rVV10": [4.11, 4.07, 3.99], "HSE06": [5.21, 5.17, 5.08], "with_the_walls_and_no_defect": {"r²SCAN+rVV10": 4.53, "HSE06": 5.66}}, "structure_in_r²SCAN+rVV10": {"about": "The atoms within 3.9 Å of the first-named part of the defect at the lowest of the wall's places, in Å from it. It has hopped there, and a vacancy's centre is still its old site.", "atoms": ["La 0.000 0.000 0.000", "O -1.381 -1.327 1.267", "O 1.121 1.835 -1.055", "O 1.395 1.223 1.571", "O -1.940 1.031 -1.050", "O 1.296 -1.605 1.337", "O 1.353 -1.558 -1.375", "O -1.293 1.436 1.560", "O -1.407 -1.674 -1.469", "Zr -2.363 -0.133 -2.626", "Zr -2.440 2.583 0.180", "Zr 2.653 2.415 0.229", "Zr -2.581 -0.147 2.530", "Zr -0.057 -2.543 2.606", "Zr 2.530 -0.204 2.628", "Zr 0.100 -2.452 -2.754", "Zr 0.042 2.696 2.580", "O 0.731 -0.747 3.585", "Zr -2.429 -2.856 0.229", "Zr 2.643 -2.688 0.180", "Zr 2.829 -0.230 -2.565", "Zr 0.279 2.816 -2.596", "O -0.999 1.263 -3.550"]}, "notes_on_the_results": {"doubts": ["Deep in A the defect shifted 2 of the rows beside it by over a third of a reversal.", "Deep in B the defect shifted 2 of the rows beside it by over a third of a reversal.", "In 3 of the 9 states, which are marked below, an atom has entered the vacancy's cage of counter-ions or gone over halfway to its site, or lies over 1.8 Å off the clean wall's path, or the vacancy's layer has mostly reversed by the other route, which amounts to a hop with the wall a step from where it's said to be. Their energies include that hop, so no binding, barrier or difference between the domains is given that would rest on them.", "In 2 of the 6 relaxed structures, which are marked below, a host atom lies over 1 Å from its place in the clean cell, so the defect has changed its form there. Any value that rests on them includes that change, which in so narrow a cell can take in a whole layer of oxygen. Such a layer can be half reversed, so the wall's stated distances are then only nominal, a lower form at one place may have been refused as another's, and one step's barrier isn't like for like with other defects'.", "Band 2 has a well on its way. Between its images the highest climbs, upwards and downwards, are 1.42 and 1.71 eV in r²SCAN+rVV10, while the other values count only its top and its ends."]}, "run_times": ["r²SCAN+rVV10 relaxation of the unit cell in our DFT code, with starts or steps proposed by the learned potential PET-MAD, and its Berry phases (12 atoms): 42 s on 8 vCPUs (AMD EPYC).", "r²SCAN+rVV10 relaxations and elastic bands of a clean wall in our DFT code, with starts or steps proposed by the learned potential PET-MAD and a rough term for long-range fields (84 atoms): 971 s on 16 vCPUs (AMD EPYC).", "r²SCAN+rVV10 single points in our DFT code, with a search for lower electronic states, 3 runs (84 to 168 atoms): 196 to 969 s each on 16 vCPUs (AMD EPYC).", "r²SCAN+rVV10 relaxations and elastic bands of the clean wall in the defect's cell, in our DFT code, with starts or steps proposed by the learned potential PET-MAD (168 atoms): 1,750 s on 16 vCPUs (AMD EPYC).", "r²SCAN+rVV10 relaxations of the defect with the wall at one place, in our DFT code, with starts or steps proposed by the learned potential PET-MAD, 6 runs (167 atoms): 277 to 751 s each on 16 vCPUs (AMD EPYC, Intel Xeon).", "r²SCAN+rVV10 relaxations in our DFT code, where the defect's forms at the wall's places differed, from each other's, 2 runs (167 atoms): 706 to 1,172 s each on 16 vCPUs (AMD EPYC, Intel Xeon).", "a search by the learned potential PET-MAD for forms of the defect with one anion moved far, and r²SCAN+rVV10 relaxations in our DFT code of any low ones, 6 runs (167 atoms): 224 to 779 s each on 16 vCPUs (AMD EPYC 9755, Intel Xeon).", "r²SCAN+rVV10 elastic bands of one step of the wall, in our DFT code, with starts or steps proposed by the learned potential PET-MAD, 3 runs (167 atoms): 1,276 to 5,738 s each on 16 vCPUs (AMD EPYC, Intel Xeon).", "r²SCAN relaxation of the unit cell in our DFT code, with starts or steps proposed by the learned potential PET-MAD, and its Berry phases (12 atoms): 49 s on 8 vCPUs (AMD EPYC).", "r²SCAN single points in our DFT code, with a search for lower electronic states, 2 runs (167 to 168 atoms): 416 to 1,198 s each on 16 vCPUs (AMD EPYC, Intel Xeon).", "PBEsol relaxation of the unit cell in our DFT code, with starts or steps proposed by the learned potential PET-MAD, and its Berry phases (12 atoms): 51 s on 8 vCPUs (AMD EPYC).", "PBEsol single points in our DFT code, with a search for lower electronic states, 2 runs (167 to 168 atoms): 216 to 289 s each on 16 vCPUs (Intel Xeon).", "LDA relaxation of the unit cell in our DFT code, with starts or steps proposed by the learned potential PET-MAD, and its Berry phases (12 atoms): 42 s on 8 vCPUs (AMD EPYC).", "LDA single points in our DFT code, with a search for lower electronic states, 2 runs (167 to 168 atoms): 222 to 290 s each on 16 vCPUs (AMD EPYC).", "HSE06 relaxation of the unit cell in our DFT code, with starts or steps proposed by the learned potential PET-MAD (12 atoms): 51 s on 8 vCPUs (AMD EPYC).", "HSE06 single points in our DFT code, with a search for lower electronic states (168 atoms): 2,705 s on 16 vCPUs (AMD EPYC).", "HSE06 single points in our DFT code, with a search for lower electronic states (167 atoms): 137 s on one H100."]}